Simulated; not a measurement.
{"fragment": "CHCHCHC", "formula": "C4H3", "face": "Ir(211)", "about": "Part of a network of reactions for the thermal atomic layer deposition of Ir on itself. The slab was cut from the crystal at rev-vdW-DF2's lattice (a = 3.859 Å), and is 8.5 Å thick, with its lowest 50% of atoms held. It has (111) terraces three atoms wide, between (100) steps. In rev-vdW-DF2's tests of this slab with Cl, CO and an adatom, a finer k-mesh than the energies' moved an energy of adsorption by up to 0.008 eV (0.4%), a wider cell (where the site was the same) by 0.009 eV (0.5%), and more held layers by 0.02 eV (1.2%), where the percentages are of those energies' mean size.", "method": "Plane-wave PAW DFT. rev-vdW-DF2 made the structures and vibrations, from starts that learned potentials proposed, and r²SCAN+rVV10, optB88-vdW and RPBE are single points on those structures. optB88-vdW is close kin to rev-vdW-DF2, so their agreement shows little, and RPBE has no dispersion, so it binds large fragments too weakly. A star marks what is adsorbed. Each fragment is alone in its cell on a clean face, where a film that grows is crowded and rough. Energies are electronic, with no zero-point energy unless they say so. The slab is Ir72, with its lowest 36 atoms held, in a cell of 1.09 nm² by 25 Å, with a dipole correction. Its k-mesh is 2×2 shifted for structures and 3×3 shifted for energies, which are extrapolated from a Gaussian smearing of 0.2 eV. Each energy had a search for lower electronic states. rev-vdW-DF2's also tested for a magnet, and the other methods have spin only where it found one. Free molecules and solids were relaxed in rev-vdW-DF2 too, in cells and meshes of their own, and each method has one cutoff for them and the slab. Atoms count as bonded within 1.22 times the sum of their covalent radii plus 0.1 Å, and hollows of different stacking aren't told apart. Wavenumbers are with the slab held still, so by the reduced mass the stretch of a bond to one of its atoms is too low, by up to about half where that atom is much the lighter.", "search": "The learned potential PET-MAD relaxed 112 starts, which were made by docking it at random sites. It then tried 64 changes to the lowest. Another learned potential relaxed 144 more starts. DFT relaxed 5 of the proposed structures.", "known_errors": ["Against 9 binding energies of H, O and small molecules on Ru, Rh and Ir, derived from measurements, the mean absolute error was 0.33 eV (29% of the mean size) in rev-vdW-DF2, 0.49 (43%) in r²SCAN+rVV10, 0.33 (29%) in optB88-vdW and 0.29 (25%) in RPBE. In rev-vdW-DF2, all of them were too strong. RPBE's error is mostly that of NH₃ and two alkanes, which it binds too weakly or not at all. In rev-vdW-DF2, 7 differences between them of over 0.2 eV (0.61 on average) were 25% off, and 100% had the right sign. So rev-vdW-DF2 missed our pass mark (0.2 eV and 25%, with differences under 50% off and 85% right in sign). Trends between faces are barely tested. No measured case had a halogen, a precursor or a large ligand, or was on Mo or a compound.", "A random 75 early fragments were searched again, about three times as hard and from another seed. In rev-vdW-DF2 that found a state over 0.1 eV lower (3% of a mean formation energy) in 6 of them, by at most 0.8 eV. The larger ones among them had had about 50 to 65 starts on PET-MAD, where later ones have 112."], "first_starts_that_became_something_else_on_PET-MAD": {"CHCCHC* + H*": 2, "CCHCHC* + H*": 1, "cyclo[CCHCHCH]*": 1, "cyclo[CCH(CH)CH]*": 1}, "formation_energy_eV": {"reaction": "4 CH4(g) → CHCHCHC* + 6.5 H2(g)", "rev-vdW-DF2": 3.04, "r²SCAN+rVV10": 3.25, "optB88-vdW": 3.19, "RPBE": 4.49, "range": "1.45 eV, 42% of their mean size (0.21 eV without RPBE)", "signs": "agree"}, "in_rev-vdW-DF2": {"bonded": "C to 3 Ir; C to 1 Ir; C to 2 Ir", "bonds_to_the_slab_Å": {"C1–Ir(s)": [2.0, 2.02, 2.1], "C4–Ir(s)": [2.23], "C6–Ir(s)": [1.99, 2.22]}, "own_bonds_Å": {"C1–C2": 1.43, "C2–H3": 1.1, "C2–C4": 1.43, "C4–H5": 1.09, "C4–C6": 1.43, "C6–H7": 1.1}, "bader_charge_e": -0.51, "bader_charges_e": {"C1": -0.36, "C2": -0.04, "H3": 0.08, "C4": -0.07, "H5": 0.06, "C6": -0.24, "H7": 0.07}, "work_function_eV": {"clean": 5.53, "with_it": 4.96}, "d_band_centre_of_the_bonded_atoms_when_clean_eV": -2.1, "largest_move_of_a_slab_atom_Å": 0.18, "wavenumbers_cm-1": "193 230 258 350 410 480 485 593 753 784 841 913 962 1100 1189 1244 1377 1389 3019 3025 3042", "poses_and_their_eV_above_it_on_the_structures_mesh": [["C to 3 Ir; C to 1 Ir; C to 2 Ir", 0.0], ["C to 3 Ir; C to 1 Ir (×2); C to 2 Ir", 0.09], ["C to 3 Ir; C to 2 Ir", 0.29], ["C to 3 Ir; C to 2 Ir", 0.36], ["C to 3 Ir; C to 1 Ir (×2); C to 2 Ir", 0.4]], "structure_Å": "C1 0.00 0.00 0.17; C2 0.26 -0.92 1.24; H3 1.30 -0.90 1.59; C4 -0.60 -1.78 1.99; H5 -0.16 -2.25 2.87; C6 -1.97 -2.05 1.67; H7 -2.52 -2.68 2.37; Ir(s) -1.40 0.55 -1.18; Ir(s) 0.80 -1.19 -1.36; Ir(s) 1.13 1.44 -0.62; Ir(s) -0.69 -3.01 0.14; Ir(s) -2.91 -1.28 0.08"}, "run_times": ["a search for a fragment's poses with the learned potential PET-MAD (79 atoms): 436 s on 16 vCPUs (AMD EPYC).", "relaxations with a learned potential, and not DFT (79 atoms): 30 s on one shared H100.", "rev-vdW-DF2 relaxation of a slab, 6 runs (72 to 79 atoms): 37 to 172 s each on 16 vCPUs (AMD EPYC, Intel Xeon).", "rev-vdW-DF2 single point on a slab, with a search for lower electronic states, 4 runs (72 to 79 atoms): 23 to 474 s each on 16 vCPUs (AMD EPYC, Intel Xeon).", "r²SCAN+rVV10 single point on a slab, with a search for lower electronic states, 2 runs (72 to 79 atoms): 120 to 234 s each on 16 vCPUs (AMD EPYC).", "optB88-vdW single point on a slab, with a search for lower electronic states, 2 runs (72 to 79 atoms): 48 to 71 s each on 16 vCPUs (AMD EPYC).", "RPBE single point on a slab, with a search for lower electronic states, 2 runs (72 to 79 atoms): 37 to 43 s each on 16 vCPUs (AMD EPYC).", "rev-vdW-DF2 force constants of an adsorbate by finite differences in the DFT code, 2 runs (79 atoms): 649 to 1,102 s each on 16 vCPUs (Intel Xeon)."]}